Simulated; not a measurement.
{"what": "The passage of one In atom through graphene with a 21.8° tilt boundary of pentagons and heptagons.", "series": ["Metals through graphene with a 21.8° tilt boundary of pentagons and heptagons (the metal changes)", "In through openings in graphene (the opening changes)"], "method": "Plane-wave PAW DFT in our DFT code, with a smooth cutoff about 390 eV, Gaussian smearing of 0.05 eV, a dipole correction and a search for lower electronic states at each minimum and top. Structures, and every value that names no other method, are from r²SCAN+rVV10 on a shifted 2×2 k-mesh, at its own lattice constant. The values of HSE06+rVV10, rev-vdW-DF2, RPBE are single points at those structures, and not their own minima or saddles. HSE06's rVV10 has our DFT code's own fitted damping. RPBE has no dispersion. Each value under energies includes the change that r²SCAN+rVV10 gave on a shifted 4×4 k-mesh. The periodic cell is neutral, with one guest, and the sheet free-standing, with no substrate, metal film or field. Energies are static, with no zero-point or thermal terms, and with collinear spin and no spin–orbit coupling.", "search": "The learned potential PET-MAD-S 1.6 proposed the structures: it dropped the atom on up to ten spots of each face (or of one, where they're alike) and put it at 16 random places in the sheet, all within 2.3 Å of the defect's middle, and relaxed 12 ways through, of which 1 had its minima relaxed in DFT. The minima and tops given here were then relaxed in r²SCAN+rVV10, with every atom free and the cell fixed, the tops by a climbing elastic band. The atom was also dropped into the widest channel in r²SCAN+rVV10 itself. The path is the lowest over all those hops, which may be joined through copies by symmetry. Hops that looked far lower than the highest weren't climbed. No path was tried on which the atom stays behind in place of one of the sheet's, so a lower route may exist.", "lab_check": "The barriers are unchecked, as we found no measured one for a metal's passage through a known opening. Against related measurements, mostly on supported sheets or bulk crystals, r²SCAN+rVV10 missed two of our marks. Taking a top under the free atom's energy plus 0.3 eV as passable, it gave 4 of 5 reported outcomes (3 of them inferred with DFT's help), but not the only one that was blocked, Au at bilayer silica. For K on graphene it gave a binding 46% (0.46 eV) stronger, and a height just over 7% lower, than those on graphite, against marks of 25% and 7%. It met our marks on 6 bond lengths in graphene's holes (1.2% off on average; 4 are EXAFS fits of N-doped carbon powders) and on adatoms' sites and magnetism (5 of 6 right, but not Co's site).", "known_errors": "The search can miss a lower path or minimum. A second one, with other random starts and twice the effort, moved 5 of 58 random cases' barriers by over 0.1 eV: one down by 0.4 eV (53%), and four up by 8 to 14%. Another learned potential led DFT to a barrier over 0.1 eV lower in 2 of 27 (by 4 to 5%), and to such a deeper minimum in 1 of 28 (by 7% of its binding). Cells about twice as large moved 10 barriers by 0.05 eV on average (1.5% of their mean, but 45% of the smallest), and their binding energies by up to 7%, though the cases that depend most on the k-mesh weren't among them. In 4 cases VASP, on the same structures, differed by up to 0.02 eV in the barrier (at most 8%) and up to 0.13 eV in the binding energy (29% of that one).", "definitions": "A minimum counts if the guest has pulled none of the sheet's atoms from its place and lies within 3.1 Å of the defect's axis, or else only where no other was found. A landing is the lowest such one that an atom dropped from that side relaxed into, which can lie within the sheet, or at which the proposed paths stopped at over 0.5 Å from the middle on that side, if the way from there has the same top. A barrier is the path's top over that landing, so it leaves out the energy to get away again afterwards. The binding energy is the free atom's and the empty sheet's, less that of the deepest minimum that counts, which needn't lie on the path. A height is over the sheet's middle plane, as that lies about the atom. The solid metal is tetragonal In.", "empty_sheet": {"cell": "C96", "unstrained_lattice_constant_A": 2.455, "faces_are_alike": true, "widest_straight_channel_radius_to_the_nuclei_A": 1.54, "buckling_A": 0.11, "cell_moment_muB": {"r²SCAN+rVV10": 0.0, "HSE06+rVV10": 0.0, "rev-vdW-DF2": 0.0, "RPBE": 0.0}, "work_function_of_the_upper_face_eV": 4.41, "about": "The cell holds two opposed boundaries, 9.7 Å apart, and its sides were relaxed before the guest came."}, "free_atom_moment_muB": {"r²SCAN+rVV10": 1.0, "HSE06+rVV10": 1.0, "rev-vdW-DF2": 1.0, "RPBE": 1.0}, "energies": {"barrier_from_above_eV": {"r²SCAN+rVV10": 8.96, "HSE06+rVV10": 9.43, "rev-vdW-DF2": 8.93, "RPBE": 8.63}, "binding_energy_eV": {"r²SCAN+rVV10": 1.52, "HSE06+rVV10": 1.59, "rev-vdW-DF2": 1.49, "RPBE": 0.94}, "top_over_the_free_atom_eV": {"r²SCAN+rVV10": 7.44, "HSE06+rVV10": 7.84, "rev-vdW-DF2": 7.44, "RPBE": 7.69}, "deepest_minimum_over_the_solid_metal_eV": {"r²SCAN+rVV10": 1.12}, "top_over_the_solid_metal_eV": {"r²SCAN+rVV10": 10.08}, "deepest_minimum_over_an_adatom_on_the_perfect_sheet_eV": {"r²SCAN+rVV10": -0.58, "HSE06+rVV10": -0.65, "rev-vdW-DF2": -0.55, "RPBE": -0.57}, "top_over_an_adatom_on_the_perfect_sheet_eV": {"r²SCAN+rVV10": 8.38, "HSE06+rVV10": 8.78, "rev-vdW-DF2": 8.38, "RPBE": 8.05}}, "agreement": {"barrier_from_above": "The 4 functionals span 0.80 eV (9% of r²SCAN+rVV10's value), and agree on the sign.", "binding_energy": "The 4 functionals span 0.65 eV (43% of r²SCAN+rVV10's value), and agree on the sign.", "top_over_the_free_atom": "The 4 functionals span 0.40 eV (5% of r²SCAN+rVV10's value), and agree on the sign."}, "rates": {"about": "log₁₀ of the passages a second of an atom at the upper landing, by Arrhenius's law with an assumed, and not calculated, attempt frequency of 10¹³ per second. It leaves out getting away on the far side, and the atom's leaving by easier ways.", "at_100_C": {"r²SCAN+rVV10": -108.0, "HSE06+rVV10": -114.4, "rev-vdW-DF2": -107.6, "RPBE": -103.6, "spread_in_decades": 10.8}, "at_400_C": {"r²SCAN+rVV10": -54.1, "HSE06+rVV10": -57.6, "rev-vdW-DF2": -53.9, "RPBE": -51.6, "spread_in_decades": 6.0}}, "landing_from_above": {"height_A": 2.44, "nearest_neighbours_A": {"C": [2.66, 2.66, 2.7, 2.7, 2.76]}, "guest_hirshfeld_moment_muB": 0.01, "guest_bader_charge_e": 0.67, "largest_move_of_a_sheet_atom_A": 0.13, "cell_moment_muB": {"r²SCAN+rVV10": 0.49, "HSE06+rVV10": 0.96, "rev-vdW-DF2": 0.0, "RPBE": 0.0}, "about_the_moments": "On so coarse a k-mesh a hybrid can give a sheet with little or no gap a false moment.", "work_function_of_the_upper_face_eV": 3.82}, "top_of_the_path": {"height_A": 0.08, "nearest_neighbours_A": {"C": [1.99, 2.01, 2.19, 2.2]}, "guest_hirshfeld_moment_muB": 0.02, "guest_bader_charge_e": 1.37, "sheet_bonds_opened": ["C–C from 1.49 to 3.42 Å", "C–C from 1.40 to 3.34 Å"], "largest_move_of_a_sheet_atom_A": 2.64, "cell_moment_muB": {"r²SCAN+rVV10": 1.0, "HSE06+rVV10": 1.0, "rev-vdW-DF2": 0.99, "RPBE": 1.0}, "work_function_of_the_upper_face_eV": 4.57, "energy_of_bending_the_sheet_alone_eV": 11.98}, "path": {"about": "From above to below, in r²SCAN+rVV10, without the finer mesh. Energies count from the landing from above, and the images' include the smearing's entropy.", "steps": [{"minimum_eV": 0.0, "height_A": 2.44, "nearest_neighbours_A": {"C": [2.66, 2.66, 2.7, 2.7, 2.76]}}, {"hop": "climbed", "top_eV": 8.93, "images_height_A": [2.44, 2.43, 2.35, 2.38, 2.18, 1.75, 0.08, -0.93, -1.17], "images_eV": [0.0, 0.11, 0.2, 0.46, 2.28, 7.94, 8.94, 8.68, 8.58], "images_cell_moment_muB": [0.5, 0.5, 0.5, 0.4, 0.0, 1.0, 1.0, 1.0, 1.0]}, {"minimum_eV": 8.57, "height_A": -1.17, "nearest_neighbours_A": {"C": [2.05, 2.08, 2.1, 2.29]}}, {"hop": "climbed", "top_eV": 8.6, "images_height_A": [-1.17, -1.4, -2.12, -2.47, -2.39, -2.36, -2.42, -2.44], "images_eV": [8.58, 8.62, 5.18, 1.29, 0.42, 0.2, 0.15, 0.0], "images_cell_moment_muB": [1.0, 1.0, 1.0, 0.0, 0.0, 0.5, 0.6, 0.5]}, {"minimum_eV": 0.0, "height_A": -2.44, "nearest_neighbours_A": {"C": [2.66, 2.66, 2.7, 2.7, 2.76]}}], "crosses_this_far_from_the_axis_A": 1.1}, "structures": {"about": "Cartesian positions in Å, from r²SCAN+rVV10, of the guest and of 24 of the sheet's atoms about its way.", "cell": [[13.051, 0.0, 0.0], [0.0, 19.346, 0.0], [0.0, 0.0, 14.0]], "empty": ["C -3.27 2.38 0.04", "C -2.78 1.10 0.05", "C -1.43 0.72 0.05", "C 0.95 1.38 0.04", "C -0.44 1.71 0.04", "C 1.84 2.52 0.03", "C -0.92 3.08 0.02", "C 3.74 -1.10 0.05", "C 3.26 2.38 0.04", "C 3.26 -2.38 0.04", "C -2.31 -3.41 0.02", "C 2.89 0.00 0.06", "C 1.50 0.00 0.05", "C 3.74 1.10 0.05", "C 1.84 -2.52 0.03", "C -0.44 -1.71 0.04", "C 0.95 -1.38 0.04", "C -0.92 -3.08 0.02", "C 0.00 -4.16 0.01", "C 1.38 -3.87 0.01", "C -1.43 -0.72 0.05", "C -3.64 0.00 0.06", "C -2.78 -1.10 0.05", "C -3.27 -2.38 0.04"], "landing_from_above": ["In -2.28 -0.02 2.58", "C -3.27 2.39 0.12", "C -2.79 1.11 0.18", "C -1.43 0.72 0.18", "C 0.95 1.39 0.10", "C -0.43 1.72 0.12", "C 1.85 2.52 0.08", "C -0.91 3.08 0.08", "C 3.74 -1.11 0.10", "C 3.26 2.38 0.09", "C 3.26 -2.38 0.05", "C -2.32 -3.41 0.03", "C 2.89 0.00 0.12", "C 1.50 0.00 0.11", "C 3.74 1.11 0.12", "C 1.85 -2.52 0.04", "C -0.43 -1.72 0.09", "C 0.95 -1.39 0.08", "C -0.91 -3.08 0.04", "C 0.00 -4.16 -0.01", "C 1.38 -3.87 0.00", "C -1.43 -0.72 0.16", "C -3.64 0.00 0.19", "C -2.79 -1.11 0.16", "C -3.27 -2.39 0.09"], "top_of_the_path": ["In 0.21 -1.13 -0.77", "C -3.30 2.40 0.27", "C -2.84 1.12 0.23", "C -1.47 0.75 0.28", "C 0.96 1.57 0.07", "C -0.46 1.78 0.28", "C 1.86 2.65 0.19", "C -0.93 3.13 0.38", "C 3.66 -1.07 -0.81", "C 3.26 2.43 0.07", "C 3.25 -2.41 -1.03", "C -2.32 -3.47 -0.84", "C 2.86 0.12 -0.53", "C 1.52 0.34 -0.37", "C 3.74 1.16 -0.22", "C 1.92 -2.87 -1.47", "C -0.35 -2.57 -2.33", "C 0.99 -2.34 -2.42", "C -0.95 -3.43 -1.36", "C 0.01 -4.40 -0.92", "C 1.42 -4.10 -0.95", "C -1.47 -0.65 0.16", "C -3.66 0.00 -0.01", "C -2.77 -1.10 -0.15", "C -3.22 -2.35 -0.56"]}, "run_times": ["relaxation with r²SCAN+rVV10 in our DFT code (2 atoms): 4 s on 8 vCPUs (AMD EPYC).", "starting structures, relaxed by the learned potential PET-MAD-S 1.6 (96 atoms): 95 s on 4 vCPUs (AMD EPYC).", "relaxation with r²SCAN+rVV10 in our DFT code (96 atoms): 37 s on 16 vCPUs (AMD EPYC).", "r²SCAN+rVV10 relaxations in our DFT code, with searches for lower electronic states, 8 runs (96 to 97 atoms): 43 to 904 s each on 16 vCPUs (AMD EPYC, Intel Xeon).", "a search for resting places and paths, by the learned potential PET-MAD-S 1.6 (97 atoms): 1,205 s on 8 vCPUs (AMD EPYC).", "r²SCAN+rVV10 climbing elastic band in our DFT code, with a search for lower electronic states at its top, 2 runs (97 atoms): 1,682 to 2,639 s each on 16 vCPUs (AMD EPYC, Intel Xeon).", "single points in our DFT code, with searches for lower electronic states, by r²SCAN+rVV10, rev-vdW-DF2, RPBE, 4 runs (1 to 97 atoms): 294 to 660 s each on 16 vCPUs (AMD EPYC, Intel Xeon).", "HSE06+rVV10 single point in our DFT code, started from r²SCAN+rVV10's, with searches for lower electronic states, 4 runs (1 to 97 atoms): 27 to 42 s each on one H200.", "single points in our DFT code, with searches for lower electronic states, by r²SCAN+rVV10 (96 atoms): 414 s on 16 vCPUs (Intel Xeon).", "r²SCAN+rVV10 relaxation of the solid metal in our DFT code (1 atoms): 24 s on 8 vCPUs (AMD EPYC)."]}